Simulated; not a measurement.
{"formula": "Rb2Mg(TeO3)2", "space_group": "R-3m", "property": "effective masses", "method": {"name": "r²SCAN without spin–orbit coupling or phonons, as the bare bands' conductivity masses, averaged over each edge's carriers at 300 K", "program": "The DFT code and BoltzTraP2 26.3.1", "known_error": "We have no test on bands as narrow as its holes', whose masses depend strongly on the functional, and whose real carriers often hop as small polarons, while in our tests the electrons' masses of 12 semiconductors were 8% off HSE06's."}, "notes": ["A carrier's mass is the harmonic mean over directions.", "The distance to the next band is the least at one k-point, among the states within 0.1 eV of the edge.", "Coordinates of k are in the reciprocal axes of the conventional cell.", "The remaining notes are on the crystal's structure and ground state.", "The gap in r²SCAN is typically 20 to 30% too narrow, by our tests."], "structure": {"cell": {"a": 5.843, "c": 19.674}, "sites": [["Rb", "6c", 0, 0, 0.1856], ["Mg", "3a", 0, 0, 0], ["Te", "6c", 0, 0, 0.3606], ["O", "18h", 0.1661, 0.8339, 0.5981]], "relaxed_in": "r²SCAN", "starting_structure": "a calculated one, made by putting other elements into a structure from the Materials Project or the Crystallography Open Database and relaxing it with the learned potential PET-OMat"}, "values": {"electron_mass_mₑ": 2.3, "electron_masses_by_direction_mₑ": {"in the ab plane": 1.6, "along c": 21}, "electron_density_of_states_mass_mₑ": 7.6, "effective_density_of_conduction_states_at_300_K_per_cm3": 5.3e+20, "conduction_bottom_at": "near k = (0.32, 0.32, 0)", "distance_to_the_next_conduction_band_eV": 0.32, "hole_mass_mₑ": 5.3, "hole_masses_by_direction_mₑ": {"in the ab plane": 5.2, "along c": 5.6}, "hole_density_of_states_mass_mₑ": 12, "effective_density_of_valence_states_at_300_K_per_cm3": 1.1e+21, "valence_top_at": "zone-boundary point k = (0, 0.5, 1)", "distance_to_the_next_valence_band_eV": 0.03}, "ground_state": {"method": "r²SCAN", "program": "dft", "energy_above_hull_meV_per_atom": 24, "magnetic_order": "none"}, "run_times": {"this_property": ["r²SCAN single point with band energies, 2 runs (11 atoms, 4×4×4 k-mesh): 11 s (bands at 32 k-points) and 14 s (bands at 2 k-points) on 4 vCPUs (Intel Xeon).", "r²SCAN single point with band energies, 4 runs (11 atoms, 4×4×4 k-mesh): from 5 s (bands at 208 k-points) to 16 s (bands at 320 k-points) on 16 vCPUs (Intel Xeon), summing to 44 s.", "BoltzTraP2, band interpolation and Boltzmann transport (11 atoms, 6 bands, 470 irreducible k-points): 5 s on 4 vCPUs (AMD EPYC).", "Together these used 14 vCPU-minutes."]}}